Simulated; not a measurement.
{"formula": "Ba2P2S6", "space_group": "P2_1/c", "property": "point defect", "of": {"defect": "interstitial H"}, "method": {"name": "HSE06 supercell at one k-point, with the atoms held where r²SCAN+rVV10 left them after a search in PBEsol, and corrected for its size", "program": "VASP 6.6.1, with our DFT code for the band gap and the permittivities, and pydefect 0.10.1 for the correction", "known_error": "Hydrogen's levels were 0.09 eV from measured ones on average in eight semiconductors, though in wide gaps it came out deep where a shallow state is also seen."}, "notes": ["Charges from +1 to −1 were calculated, in a supercell of 60 atoms whose images lie 10.1 Å apart. There, at one mean-value k-point, away from Γ, VASP relaxed 13 defect structures with PBEsol, and then, with r²SCAN+rVV10, the best at each charge that the defect held. A relaxation stops, often at its first step in the second functional, once it is predicted to gain under 4 meV more in the first or 8 meV in the second, and that gain is counted. One that runs out of steps may have up to 50 meV left. The size correction (after Kumagai and Oba) uses a static permittivity of 8.2 to 9.1 by axis.", "Only its likeliest places were calculated, so a lower one may have been missed. Only the nearest neighbours are listed, so longer bonds may be left out.", "The remaining notes are on the crystal's structure and ground state.", "The gap in r²SCAN+rVV10 is typically 20 to 30% too narrow, by our tests."], "caution": "Some of these results are doubtful; see the notes after them.", "values": {"host_band_gap_eV": 4.3, "stable_charges": [1, -1], "transition_levels": [{"charges": "+1/-1", "above_valence_band_eV": 2.3, "below_conduction_band_eV": 1.99}]}, "structure": {"cell": {"a": 6.738, "b": 7.568, "c": 11.951, "beta": 123.17}, "sites": [["Ba", "4e", 0.2103, 0.0932, 0.2497], ["P", "4e", 0.1067, 0.6154, 0.061], ["S", "4e", 0.1369, 0.2054, 0.9622], ["S", "4e", 0.283, 0.7023, 0.9784], ["S", "4e", 0.3136, 0.5265, 0.2508]], "relaxed_in": "r²SCAN+rVV10", "starting_structure": "a measured one from the Crystallography Open Database"}, "ground_state": {"method": "r²SCAN+rVV10", "program": "our DFT code", "energy_above_hull_meV_per_atom": 0, "magnetic_order": "none"}, "notes_on_the_results": {"notes": ["VASP then ran HSE06 on three of the defect's structures and on the perfect cell, with the atoms held. Those are the states that were stable in r²SCAN or might become so, and the hybrid hasn't tested any other charge. The valence-band top is the perfect cell's highest level, moved by r²SCAN's step from its k-point to the true top, and the gap of 4.3 eV is HSE06's by our DFT code.", "As the Fermi level rises through the gap, the defect's charge goes from +1 to −1. (+1/−1) lies 2.30 eV above the valence-band top and 1.99 eV below the conduction-band bottom. It takes more than one electron at once (negative U), and there the charge 0 lies 0.50 eV higher.", "Counting from the valence-band top, the study from r²SCAN+rVV10's energies, in the same gap, has (+1/−1) at 2.26 eV.", "At a charge of +1, it has 1 S at 1.36 Å. At a charge of −1, it has 1 P at 1.44 Å.", "HSE06 often makes so wide a gap too narrow, by a few tenths of an eV or, in the widest, by over 2 eV, so levels may lie further from one edge or both than is given, and one just inside the true gap may be missed."]}, "run_times": {"this_property": ["Our DFT code, r²SCAN single point (20 atoms, 24 k-points): 14 s on 4 vCPUs (AMD EPYC).", "Our DFT code, r²SCAN single point (20 atoms, 72 k-points): 11 s on 16 vCPUs (AMD EPYC).", "Our DFT code, r²SCAN single point with band energies, 2 runs (20 atoms, 24 k-points): 9 s (bands at 31 k-points) and 14 s (bands at 52 k-points) on 16 vCPUs (AMD EPYC).", "Our DFT code, r²SCAN single point with band energies (20 atoms, 36 k-points, bands at 4 k-points): 16 s on 4 vCPUs (AMD EPYC).", "Our DFT code, HSE06 single point with band energies (20 atoms, 12 k-points, bands at 5 k-points): 3.0 min on 16 vCPUs (AMD EPYC).", "Our DFT code, r²SCAN DFPT Γ-point phonons, permittivity and Born charges with their ground state (20 atoms, 24 k-points, further k-points of its own for the field's response): 62 s on 16 vCPUs (AMD EPYC).", "pydefect, finite-size charge corrections, 15 runs: 2 to 3 s each on 4 vCPUs (AMD EPYC), summing to 35 s.", "Its runs, timed or not, include those on the perfect crystal, and the semilocal search for the defect's structures."]}}